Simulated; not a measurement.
{"formula": "BaSrGa2Si2", "space_group": "P-3m1", "property": "electric field gradients and quadrupole couplings", "method": {"name": "r²SCAN", "program": "dft", "known_error": "In our tests on 74 crystals, 83 quadrupole couplings of various elements lay typically 10% from the measured ones, and within 25% four times in five, though small ones can be far off."}, "notes": ["The gradients are for atoms at rest. Vzz is the tensor's principal value of largest size. A coupling is the size of eQVzz/h, for the isotope's tabulated quadrupole moment Q (Stone, IAEA, INDC(NDS)-0833, 2021)."], "caution": "Some of these results are doubtful; see the notes after them.", "values": {"sites": {"Ba": {"Vzz_1e21_V_per_m2": -2.54, "asymmetry": 0.0, "isotope": "137Ba", "quadrupole_coupling_size_MHz": 14.5, "highest_NQR_line_MHz": 7.25}, "Sr": {"Vzz_1e21_V_per_m2": 1.0, "asymmetry": 0.0, "isotope": "87Sr", "quadrupole_coupling_size_MHz": 7.37, "highest_NQR_line_MHz": 1.23}, "Ga": {"Vzz_1e21_V_per_m2": 1.07, "asymmetry": 0.0, "Vzz_axis": "along c", "isotope": "69Ga", "quadrupole_coupling_size_MHz": 4.43, "highest_NQR_line_MHz": 2.22}, "Si": {"Vzz_1e21_V_per_m2": -1.46, "asymmetry": 0.0}}}, "structure": {"cell": {"a": 4.197, "c": 9.944}, "sites": [["Ba", "1a", 0, 0, 0], ["Sr", "1b", 0, 0, 0.5], ["Ga", "2d", "1/3", "2/3", 0.2546], ["Si", "2d", "1/3", "2/3", 0.7343]], "relaxed_in": "r²SCAN", "starting_structure": "a calculated one from the Alexandria database"}, "ground_state": {"method": "r²SCAN", "program": "dft", "energy_above_hull_meV_per_atom": 2, "magnetic_order": "none"}, "notes_on_the_results": {"notes": ["By Löwdin's projections, Ga's p orbital along the axis of Vzz holds 0.87 electrons, and the two across it 0.73 each on average. These counts move charge from anions to cations, so they compare only between sites with like neighbours, and to about 0.03 electron. In our tests an imbalance of under 0.2 electron followed the gradient poorly.", "At Ba, Sr and Si, a coarser mesh of k-points may change the gradient by up to a quarter, or by 0.04 × 10²¹ V/m² where it is small."]}, "run_times": {"this_property": ["r²SCAN single point with electric field gradients (6 atoms, 3,087 k-points): 11 s on 16 vCPUs (AMD EPYC).", "r²SCAN single point with electric field gradients (6 atoms, 1,575 k-points): 19 s on 4 vCPUs (AMD EPYC).", "r²SCAN single point (6 atoms, 576 k-points): 12 s on 4 vCPUs (AMD EPYC).", "Together these used 5.0 vCPU-minutes."]}}